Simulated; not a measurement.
{"material": "amorphous Ge₅₀As₁₆Se₃₄", "family": "selector and phase-change alloys", "design": {"base": "Ge", "second": "Se", "second_percent": 34, "third": "As", "third_percent": 16, "fourth": null, "fourth_percent": 0}, "nominal_atomic_percent": {"As": 16.0, "Ge": 50.0, "Se": 34.0}, "method": "One cell of this glass, which learned potentials quenched from the melt and DFT then relaxed. One cell's values scatter about the glass's. The melts were cooled under a load, which was chosen to bring six trial glasses near their measured densities. So fast a quench leaves more disorder than a real glass has, and the composition may really crystallise or unmix. VASP then calculated the cells in r²SCAN+rVV10 at one k-point, without spin. A cell counts as relaxed if no force is over 0.15 eV/Å. A learned potential proposes how the ions follow a strain or a field, and directions in which it slides are pinned. That can leave one cell's modulus a fifth too high. The moduli are Voigt's averages, an upper bound. Neighbours are counted within 0.4 Å of the sum of their covalent radii but not across four-membered rings, and their means are over the atoms. The mean bond length averages each kind of bond's median. The formation energy is from the elements' crystals and molecules, whose runs had their own cutoff and k-meshes, with no correction. The electrons' responses are plain r²SCAN's. The spectrum is of independent electrons on a finer mesh, with the empty bands raised by HSE06's shift. Tauc's line is fitted where α is 100,000 to 400,000 per cm. The index is at 1550 nm, from that spectrum alone. The index leaves out the defects' absorption, below the Tauc gap or under 0.25 eV in r²SCAN. A nearly gapless cell's index can be a fifth from the others'.", "check_against_measurements": {"summary": "Against measurements on chalcogenide films and glasses, this method's mean error, and its root-mean-square error in a change, were: density 3% low and 4% (32 cases, and 1 with no value); Young's modulus 14% low and 20% (32 cases); index 7% high and 11% (18 cases); dielectric constant κ 4% high and 24% (8 cases, and 2 with no value); Tauc gap 22% low and 29% (27 cases). Over amorphous materials of all sorts, they were 1% high and 2% for 50 bond lengths, and 1% high and 13% for 53 coordination numbers. Between like materials the Tauc gap did no better than predicting no change. There were too few cases to judge dielectric constant κ. No formation energy or thermal conductivity was compared.", "properties": {"density": {"bar": "met", "least_change_taken_as_resolved": "10%"}, "Young's modulus": {"bar": "missed, with an error in a change of 20%, against a bar of 13% and 44% for predicting no change", "least_change_taken_as_resolved": "22%"}, "refractive index": {"bar": "missed, with an error in a change of 11%, against a bar of 3.5% and 22% for predicting no change", "least_change_taken_as_resolved": "13%"}, "mean bond length": {"bar": "missed, with an error in a change of 2.7% among films, against a bar of 2% and 22% for predicting no change", "least_change_taken_as_resolved": "4%"}, "mean coordination number": {"bar": "missed, with an error in a change of 13% (15% among films), against a bar of 10% and 69% for predicting no change", "least_change_taken_as_resolved": "17%"}}, "failed": {"Tauc gap, between like materials": "an error in a change of 29%, against a bar of 9% and 24% for predicting no change"}}, "atoms_in_the_cell": {"As": 16, "Ge": 50, "Se": 34}, "density_g_per_cm3": 4.859, "youngs_modulus_gpa": 37.618, "mean_coordination": 3.16, "mean_bond_length_angstrom": 2.469, "formation_energy_ev_per_atom": -0.05, "bulk_modulus_gpa": 26.397, "shear_modulus_gpa": 14.898, "failures": [], "structure_from_the_learned_potential": {"cubic_cell_side_angstrom": 13.788, "positions_angstrom": {"As": [[0.001, 3.432, 9.161], [0.35, 10.017, 10.742], [12.65, 6.484, 11.692], [12.678, 7.286, 8.349], [10.583, 9.508, 12.425], [8.816, 13.337, 6.364], [11.41, 5.751, 13.72], [10.571, 6.147, 4.636], [13.374, 8.419, 1.14], [12.42, 11.243, 7.222], [13.433, 10.701, 2.044], [9.35, 3.343, 1.614], [11.944, 13.715, 11.796], [5.822, 7.659, 0.49], [13.602, 1.15, 8.31], [0.292, 7.708, 4.311]], "Ge": [[7.858, 4.739, 12.088], [5.472, 4.156, 9.781], [9.467, 10.589, 2.143], [2.029, 8.156, 0.763], [4.74, 7.933, 8.484], [9.906, 13.56, 13.288], [11.454, 0.739, 9.45], [9.633, 7.455, 13.423], [1.488, 6.235, 5.827], [7.209, 7.645, 2.555], [9.995, 4.113, 5.913], [9.228, 0.873, 1.763], [0.39, 3.108, 11.579], [6.271, 13.407, 12.989], [9.228, 11.236, 13.583], [4.358, 0.507, 7.516], [2.341, 5.716, 10.004], [4.722, 5.344, 3.281], [10.07, 3.712, 13.033], [8.701, 9.495, 6.405], [11.484, 10.79, 3.552], [2.531, 5.742, 0.369], [9.944, 0.353, 4.242], [7.293, 9.297, 4.399], [7.122, 11.113, 7.684], [12.251, 2.173, 12.868], [12.141, 7.623, 5.928], [2.461, 3.347, 9.212], [9.956, 9.515, 10.022], [12.971, 8.816, 12.535], [12.721, 5.383, 3.494], [4.968, 5.309, 0.654], [7.404, 7.161, 12.405], [9.674, 2.6, 9.449], [3.246, 12.912, 3.791], [8.222, 1.615, 7.622], [3.499, 11.24, 0.221], [2.805, 2.479, 2.605], [5.894, 6.959, 6.403], [0.318, 12.357, 11.596], [11.07, 9.8, 5.778], [10.606, 12.711, 8.002], [12.274, 9.639, 9.079], [5.891, 2.675, 1.362], [11.671, 3.288, 2.49], [1.395, 0.03, 9.844], [1.211, 9.993, 3.818], [8.058, 7.813, 9.793], [1.339, 7.108, 8.145], [1.089, 5.413, 12.136]], "Se": [[8.253, 0.766, 11.959], [3.728, 1.687, 0.605], [8.645, 7.327, 7.368], [1.534, 12.741, 13.572], [6.877, 0.284, 1.652], [5.243, 9.217, 5.545], [9.585, 8.098, 2.021], [8.968, 11.699, 9.53], [12.96, 1.613, 1.294], [2.527, 1.787, 11.171], [3.159, 9.41, 2.485], [10.975, 4.085, 8.028], [7.127, 5.649, 3.796], [1.616, 1.028, 3.979], [7.518, 11.363, 3.258], [2.892, 9.248, 12.633], [1.623, 4.603, 2.282], [2.973, 2.408, 7.1], [6.233, 1.102, 8.901], [1.831, 11.583, 5.38], [7.749, 3.304, 5.97], [7.0, 10.994, 12.953], [11.315, 2.3, 4.785], [3.783, 5.631, 5.621], [4.934, 2.926, 3.743], [3.187, 12.642, 8.847], [6.243, 9.535, 9.544], [0.103, 4.349, 5.478], [4.501, 6.568, 10.553], [7.913, 4.8, 9.68], [5.09, 13.452, 5.47], [2.64, 9.094, 8.223], [5.719, 3.631, 12.244], [12.04, 13.022, 4.103]]}}, "structure_relaxed_by_dft": {"cubic_cell_side_angstrom": 13.694, "positions_angstrom": {"As": [[0.025, 3.384, 9.172], [0.444, 9.86, 10.678], [12.561, 6.33, 11.596], [12.585, 7.179, 8.317], [10.583, 9.454, 12.395], [8.647, 13.246, 6.5], [11.296, 5.603, 13.607], [10.457, 6.103, 4.61], [13.318, 8.361, 1.182], [12.333, 11.176, 7.186], [13.369, 10.677, 2.037], [9.19, 3.261, 1.601], [11.916, 13.557, 11.648], [5.735, 7.726, 0.482], [13.55, 1.158, 8.16], [0.275, 7.702, 4.29]], "Ge": [[7.707, 4.643, 12.043], [5.416, 4.225, 9.559], [9.425, 10.555, 2.121], [2.044, 8.121, 0.742], [4.708, 7.942, 8.391], [9.854, 13.627, 13.171], [11.436, 0.749, 9.374], [9.623, 7.422, 13.385], [1.482, 6.168, 5.724], [7.121, 7.617, 2.543], [9.878, 4.125, 5.937], [9.021, 0.797, 1.801], [0.546, 2.935, 11.549], [6.15, 13.177, 12.819], [9.244, 11.255, 13.472], [4.37, 0.535, 7.394], [2.32, 5.677, 9.905], [4.752, 5.313, 3.209], [9.929, 3.544, 12.898], [8.632, 9.471, 6.381], [11.409, 10.745, 3.53], [2.529, 5.719, 0.356], [9.706, 0.361, 4.306], [7.165, 9.255, 4.423], [7.049, 11.11, 7.607], [12.267, 2.098, 12.799], [12.037, 7.53, 5.904], [2.495, 3.317, 9.062], [9.964, 9.382, 10.004], [12.922, 8.677, 12.472], [12.596, 5.312, 3.372], [4.967, 5.307, 0.614], [7.397, 7.082, 12.424], [9.732, 2.642, 9.587], [3.318, 12.835, 3.728], [8.178, 1.655, 7.778], [3.523, 11.215, 0.297], [2.75, 2.507, 2.579], [5.832, 7.047, 6.294], [0.381, 12.229, 11.477], [11.001, 9.719, 5.738], [10.519, 12.62, 8.003], [12.273, 9.548, 9.015], [5.824, 2.617, 1.209], [11.495, 3.192, 2.535], [1.435, 13.66, 9.669], [1.223, 9.947, 3.845], [7.965, 7.814, 9.828], [1.33, 7.016, 8.041], [1.116, 5.309, 12.04]], "Se": [[8.064, 0.696, 11.814], [3.564, 1.75, 0.532], [8.564, 7.33, 7.44], [1.612, 12.706, 13.433], [6.659, 0.199, 1.583], [5.114, 9.406, 5.584], [9.515, 8.055, 2.073], [8.935, 11.52, 9.54], [12.805, 1.491, 1.359], [2.714, 1.674, 10.932], [3.184, 9.321, 2.502], [10.933, 4.111, 8.003], [7.161, 5.497, 3.575], [1.649, 0.985, 3.971], [7.477, 11.302, 3.25], [2.936, 9.249, 12.526], [1.522, 4.583, 2.249], [2.887, 2.333, 6.92], [6.078, 1.18, 8.954], [1.878, 11.582, 5.353], [7.649, 3.283, 6.052], [7.026, 10.818, 12.87], [11.169, 2.275, 4.845], [3.795, 5.591, 5.587], [4.936, 2.908, 3.638], [3.212, 12.482, 8.599], [6.162, 9.538, 9.528], [0.064, 4.285, 5.41], [4.462, 6.579, 10.429], [7.859, 4.884, 9.651], [5.212, 13.422, 5.375], [2.587, 9.05, 8.12], [5.532, 3.616, 12.018], [11.861, 12.976, 4.146]]}}, "run_times": ["melt and quench on a learned NEP in LAMMPS, and an anneal on PET-MAD-S 1.6, 6 runs (100 atoms): 920 to 1,567 s each on 4 vCPUs (AMD EPYC).", "r²SCAN+rVV10 relaxation in VASP, 6 runs (100 atoms): 575 to 1,413 s each on 16 vCPUs (AMD EPYC, Intel Xeon).", "r²SCAN response to a field in VASP, 3 runs (100 atoms): 1,359 to 2,939 s each on 16 vCPUs (AMD EPYC, Intel Xeon).", "r²SCAN+rVV10 force constants in VASP, 3 runs (100 atoms): 449 to 581 s each on 16 vCPUs (AMD EPYC, Intel Xeon).", "r²SCAN+rVV10 elastic constants in VASP, 6 runs (100 atoms): 659 to 1,046 s each on 16 vCPUs (AMD EPYC, Intel Xeon).", "HSE06 levels in VASP, 4 runs (100 atoms): 116 to 277 s each on 16 vCPUs (AMD EPYC, Intel Xeon).", "r²SCAN optical spectrum in VASP, 4 runs (100 atoms): 561 to 643 s each on 16 vCPUs (AMD EPYC).", "r²SCAN response to a field in VASP, with no result: 92 s on 16 vCPUs (Intel Xeon)."]}